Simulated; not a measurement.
{"material": "amorphous SiO₂/largely crystalline HfO₂ with an oxide layer of 75% Li and 25% Al", "family": "dipole layers between amorphous silica and largely crystalline hafnia", "design": {"dopant": "Al", "codopant": "Li", "share": 75}, "added_cations_1e14_per_cm2": {"Al": 1.81, "Li": 5.44}, "method": "Learned potentials made this structure. NEP89 quenched the two films, and PET-MAD relaxed them, and then, with every mass set to 25 u, melted the middle of the stack at 5000 K, held it at 3200 K for 4.5 ps, cooled it to 1400 K in 9 ps and then to 100 K, and relaxed it. r²SCAN at 500 eV (PAW, Γ point, dipole correction) then relaxed it for up to 12 steps, towards 0.12 eV/Å. Atoms tagged 0 stayed where the potentials put them, and those tagged 2 moved as one body. The undoped stacks' and crystalline oxides' values were calculated beforehand in the DFT code, with the same PAW files. A threshold shift is the vacuum step of a blank, which is the same stack with a layer of HfO₂, less this stack's.", "check_against_measurements": "This method missed its check: for six elements, differences between mean shifts were 0.32 V off, where 0.25 was allowed and predicting no change gives 0.44. That supports a large change's direction, and not its size. The other quantities are unchecked. Measured with Al alone, in other stacks: +40 mV for each 10¹⁴/cm² (Suarez-Segovia et al., IEEE Electron Device Letters), and +0.12 V for 0.56 nm of its oxide (Zheng et al., IEEE Transactions on Electron Devices, 2022). No measured shift was compared for Li.", "limits": "There is no silicon channel, gate metal or fixed charge, and the layer was put at the interface by hand. The potentials have no explicit long-range electrostatics. PET-MAD's energies favour large dipoles more than r²SCAN's do, so it probably exaggerates differences between layers. The slab's free faces can set its gap. The melt's height is fixed by an assumed volume for each oxide, which the added thickness mostly repeats.", "note": "This is one small glass. Its step scatters from glass to glass by 0.6 to 1.2 V, depending on the layer, so only the mean of many is a prediction. A state's shares are as the DFT code divides it among the atoms, and another division would give other shares.", "zero_of_the_shifts": "The blank only adds HfO₂ to HfO₂, which should shift nothing, yet its vacuum step lies 0.26 ± 0.05 V from that of the stack with no layer, for an unknown cause. So the zero of these shifts is unsure by about that much, and those from the blank were mostly more negative than the measured ones.", "threshold_shift_of_all_cells_V": {"mean": -0.633, "standard_error": 0.081, "cells": 126, "mean_from_the_stack_with_no_layer": -0.372}, "r2SCAN": {"vacuum_step_hafnia_less_silica_eV": -1.323, "slab_gap_eV": 3.957, "highest_filled_state_shares": {"O": 0.93, "Si": 0.04, "Hf": 0.0, "Li": 0.03, "Al": 0.0}, "lowest_empty_state_shares": {"O": 0.4, "Si": 0.0, "Hf": 0.59, "Li": 0.01, "Al": 0.0}, "threshold_shift_V": -0.029, "largest_force_left_eV_per_angstrom": 0.275, "dopants": {"Al": {"effective_coordination_number": 3.84, "oxygen_bond_angstrom": 1.755, "share_of_its_oxygens_on_Si": 0.25, "share_of_its_oxygens_on_Hf": 0.75}, "Li": {"effective_coordination_number": 3.24, "oxygen_bond_angstrom": 1.937, "share_of_its_oxygens_on_Si": 0.48, "share_of_its_oxygens_on_Hf": 0.71}}, "Si_O_Si_bridges": 44, "oxygens_on_one_Si": 8, "O_O_bonds": 0}, "structure_from_the_learned_potentials": {"cell_angstrom": [10.5, 10.5, 27.0], "elements": "O O O O Si O O Si O Si O Si O O O O O Si Si O O Si Si Si O Si O O O Si O O O Si Si O O O Si O Si O O Si O Si O O Si O O O O O Si O O O O O O Si O Si Si O O O Si O O Si O O Hf O O O O O Hf O Hf Hf O O O Hf Hf O Hf Hf O O Hf Hf O O O O O O O O O Hf O O Hf Hf O O O O O O O Hf O O O Hf Hf Hf O Hf Hf O O O Hf O O O Hf O O O Hf O Hf O Hf O Li O Li Al O Li Li O O O Al O Li Li", "tags": "11101010110011101010101001111111010100000111000000000001100111001111000111221212221211212222211111112212122121221211212111211122221221122111212211111111111111", "positions_angstrom": [[1.734, 8.051, 11.896], [7.945, 8.234, 9.516], [8.63, 4.111, 10.917], [5.884, 2.443, 5.281], [3.129, 4.496, 12.326], [0.564, 1.267, 5.196], [6.431, 2.546, 11.478], [8.22, 1.629, 8.081], [8.835, 5.913, 9.03], [4.848, 5.065, 9.843], [4.979, 0.571, 7.047], [3.121, 4.092, 7.464], [6.468, 0.292, 12.631], [0.812, 9.518, 9.403], [10.039, 6.448, 11.385], [8.508, 2.124, 5.042], [9.444, 10.359, 10.98], [9.2, 8.319, 5.659], [1.678, 8.32, 8.786], [8.0, 7.351, 5.052], [5.776, 0.551, 9.861], [5.835, 0.018, 8.3], [6.94, 6.845, 12.727], [1.862, 1.843, 8.559], [3.276, 1.653, 5.412], [4.538, 7.833, 8.771], [8.112, 2.081, 9.598], [3.553, 4.808, 8.86], [1.954, 5.472, 11.779], [1.157, 6.731, 11.166], [6.243, 4.242, 9.554], [1.307, 6.924, 9.547], [7.012, 6.582, 7.33], [8.772, 5.709, 10.628], [3.934, 6.487, 5.951], [3.216, 8.635, 9.249], [9.583, 1.3, 7.278], [5.411, 6.386, 5.257], [4.66, 1.943, 6.231], [0.157, 7.94, 5.009], [6.974, 6.236, 5.728], [3.676, 4.808, 13.814], [2.996, 1.856, 9.724], [7.33, 3.309, 10.368], [1.915, 0.639, 7.467], [9.534, 1.0, 5.675], [1.792, 3.168, 7.596], [2.84, 7.321, 5.092], [8.152, 7.243, 8.29], [7.395, 0.229, 7.893], [2.162, 9.77, 5.206], [4.149, 7.168, 7.393], [7.429, 4.682, 5.41], [3.195, 5.057, 6.176], [1.643, 8.293, 5.589], [4.177, 1.046, 11.857], [5.055, 6.683, 9.776], [9.048, 9.944, 5.407], [7.467, 2.858, 7.323], [7.398, 6.196, 11.33], [4.389, 4.606, 11.315], [5.74, 1.076, 11.428], [4.41, 3.12, 7.32], [1.981, 0.748, 5.822], [2.786, 1.633, 11.344], [0.533, 1.614, 9.496], [5.62, 8.95, 8.411], [2.471, 2.983, 12.154], [7.337, 3.072, 5.715], [9.196, 7.953, 7.261], [1.437, 8.235, 7.186], [0.316, 0.229, 10.341], [0.068, 9.197, 13.757], [7.138, 9.249, 15.201], [2.054, 0.478, 21.563], [0.301, 6.876, 21.987], [5.954, 7.184, 16.5], [2.057, 9.724, 19.978], [7.671, 8.352, 18.189], [5.555, 9.732, 19.975], [9.053, 0.479, 21.561], [5.554, 7.205, 20.176], [9.264, 9.882, 17.923], [5.554, 0.481, 21.559], [5.528, 1.558, 15.723], [1.808, 8.391, 16.312], [5.554, 1.955, 20.169], [5.584, 1.309, 17.687], [7.305, 8.318, 20.459], [7.305, 4.436, 21.932], [5.554, 5.731, 21.564], [0.306, 3.064, 20.461], [3.805, 4.435, 21.936], [0.484, 3.174, 18.387], [6.828, 0.623, 14.573], [8.657, 2.266, 16.971], [7.041, 5.843, 14.047], [10.204, 1.079, 17.589], [9.564, 9.514, 16.073], [3.817, 7.238, 18.363], [0.304, 4.434, 21.932], [9.055, 7.2, 20.166], [7.472, 0.312, 17.435], [7.307, 6.878, 21.986], [8.011, 8.054, 12.917], [7.305, 3.068, 20.458], [2.054, 7.197, 20.173], [4.906, 4.842, 16.384], [3.803, 8.316, 20.463], [8.933, 6.62, 17.959], [7.304, 9.686, 21.934], [0.303, 9.684, 21.93], [3.855, 2.236, 18.292], [2.054, 1.947, 20.171], [1.917, 2.976, 16.242], [2.278, 0.327, 16.551], [3.802, 6.877, 21.991], [5.398, 5.898, 17.939], [9.055, 1.95, 20.171], [0.259, 5.848, 18.205], [2.163, 5.649, 16.473], [5.07, 6.12, 14.735], [3.804, 3.067, 20.46], [9.035, 8.315, 14.644], [3.946, 7.667, 14.871], [1.935, 1.753, 17.768], [2.054, 5.727, 21.564], [5.554, 4.483, 19.977], [3.803, 1.627, 21.987], [3.805, 9.685, 21.936], [0.659, 4.396, 16.842], [7.303, 1.628, 21.984], [9.052, 9.728, 19.976], [0.072, 8.325, 18.379], [3.395, 9.371, 15.721], [9.055, 4.477, 19.975], [0.304, 1.625, 21.99], [9.131, 6.783, 15.952], [1.89, 7.114, 17.755], [8.335, 1.691, 15.102], [9.054, 5.73, 21.558], [9.299, 4.008, 16.233], [0.305, 8.313, 20.458], [2.056, 4.476, 19.98], [8.254, 5.207, 15.258], [2.865, 9.851, 13.848], [8.875, 8.507, 11.268], [1.498, 9.49, 12.849], [7.334, 5.591, 18.188], [3.305, 4.098, 15.655], [8.047, 9.993, 9.767], [5.376, 7.158, 12.815], [5.019, 9.816, 17.044], [1.556, 0.453, 11.573], [6.498, 8.841, 16.853], [7.078, 2.704, 18.157], [3.889, 8.218, 13.017], [0.758, 9.949, 15.59]]}, "structure_after_r2SCAN": {"cell_angstrom": [10.5, 10.5, 27.0], "elements": "O O O O Si O O Si O Si O Si O O O O O Si Si O O Si Si Si O Si O O O Si O O O Si Si O O O Si O Si O O Si O Si O O Si O O O O O Si O O O O O O Si O Si Si O O O Si O O Si O O Hf O O O O O Hf O Hf Hf O O O Hf Hf O Hf Hf O O Hf Hf O O O O O O O O O Hf O O Hf Hf O O O O O O O Hf O O O Hf Hf Hf O Hf Hf O O O Hf O O O Hf O O O Hf O Hf O Hf O Li O Li Al O Li Li O O O Al O Li Li", "tags": "11101010110011101010101001111111010100000111000000000001100111001111000111221212221211212222211111112212122121221211212111211122221221122111212211111111111111", "positions_angstrom": [[1.564, 7.971, 11.868], [7.919, 8.221, 9.52], [8.497, 4.138, 10.95], [5.884, 2.443, 5.281], [2.89, 4.428, 12.167], [0.564, 1.267, 5.196], [6.294, 2.582, 11.427], [8.22, 1.629, 8.081], [8.757, 5.887, 9.037], [4.776, 5.069, 9.839], [4.979, 0.571, 7.047], [3.121, 4.092, 7.464], [6.53, 0.502, 12.816], [0.724, 9.542, 9.313], [9.826, 6.508, 11.394], [8.508, 2.124, 5.042], [9.374, 10.394, 10.892], [9.2, 8.319, 5.659], [1.599, 8.315, 8.78], [8.0, 7.351, 5.052], [5.861, 0.474, 9.93], [5.835, 0.018, 8.3], [6.508, 6.877, 12.573], [1.862, 1.843, 8.559], [3.276, 1.653, 5.412], [4.483, 7.836, 8.781], [8.073, 2.112, 9.59], [3.494, 4.826, 8.848], [1.686, 5.334, 11.56], [0.947, 6.688, 11.098], [6.154, 4.239, 9.513], [1.114, 6.938, 9.496], [7.012, 6.582, 7.33], [8.577, 5.734, 10.633], [3.934, 6.487, 5.951], [3.133, 8.578, 9.284], [9.583, 1.3, 7.278], [5.411, 6.386, 5.257], [4.66, 1.943, 6.231], [0.157, 7.94, 5.009], [6.974, 6.236, 5.728], [3.25, 4.809, 13.68], [3.009, 1.76, 9.697], [7.237, 3.313, 10.345], [1.915, 0.639, 7.467], [9.534, 1.0, 5.675], [1.792, 3.168, 7.596], [2.84, 7.321, 5.092], [8.152, 7.243, 8.29], [7.395, 0.229, 7.893], [2.162, 9.77, 5.206], [4.149, 7.168, 7.393], [7.429, 4.682, 5.41], [3.195, 5.057, 6.176], [1.643, 8.293, 5.589], [4.152, 0.915, 11.842], [5.004, 6.68, 9.768], [9.048, 9.944, 5.407], [7.467, 2.858, 7.323], [7.153, 6.157, 11.281], [4.237, 4.599, 11.282], [5.746, 1.057, 11.51], [4.41, 3.12, 7.32], [1.981, 0.748, 5.822], [2.762, 1.501, 11.307], [0.5, 1.665, 9.449], [5.555, 8.964, 8.426], [2.372, 2.869, 12.049], [7.337, 3.072, 5.715], [9.196, 7.953, 7.261], [1.437, 8.235, 7.186], [0.238, 0.261, 10.235], [-0.358, 9.166, 13.466], [6.622, 9.291, 15.09], [1.334, 0.581, 21.244], [-0.418, 6.979, 21.668], [5.297, 7.192, 16.286], [1.338, 9.827, 19.66], [7.039, 8.477, 17.868], [4.835, 9.835, 19.656], [8.333, 0.582, 21.242], [4.834, 7.308, 19.857], [8.641, 9.932, 17.516], [4.834, 0.584, 21.241], [5.248, 1.74, 15.49], [1.147, 8.629, 16.041], [4.834, 2.058, 19.851], [4.978, 1.487, 17.402], [6.585, 8.421, 20.14], [6.585, 4.539, 21.613], [4.834, 5.834, 21.245], [-0.414, 3.167, 20.142], [3.086, 4.538, 21.617], [-0.351, 3.278, 18.041], [6.872, 0.839, 14.813], [8.227, 2.583, 17.275], [6.532, 5.907, 13.909], [9.783, 0.991, 17.676], [8.881, 10.15, 15.524], [3.115, 7.451, 18.045], [-0.416, 4.537, 21.613], [8.335, 7.303, 19.847], [7.004, 0.667, 17.204], [6.587, 6.981, 21.667], [7.546, 8.122, 12.739], [6.585, 3.171, 20.139], [1.334, 7.3, 19.854], [4.232, 4.91, 16.225], [3.083, 8.419, 20.144], [8.28, 6.536, 17.727], [6.585, 9.789, 21.615], [-0.417, 9.787, 21.611], [3.196, 2.394, 17.992], [1.334, 2.05, 19.852], [1.16, 3.135, 15.984], [1.837, 0.526, 16.258], [3.082, 6.98, 21.672], [4.66, 5.983, 17.785], [8.336, 2.053, 19.852], [-0.287, 5.961, 18.046], [1.469, 5.858, 16.153], [4.546, 6.181, 14.564], [3.084, 3.17, 20.142], [8.533, 8.51, 14.424], [3.375, 7.717, 14.625], [1.272, 1.852, 17.475], [1.334, 5.83, 21.246], [4.834, 4.586, 19.658], [3.084, 1.73, 21.668], [3.086, 9.788, 21.617], [-0.007, 4.633, 16.563], [6.583, 1.732, 21.666], [8.332, 9.831, 19.657], [-0.632, 8.392, 18.043], [2.87, 9.431, 15.515], [8.335, 4.58, 19.656], [-0.416, 1.728, 21.671], [8.633, 7.059, 15.749], [1.195, 7.308, 17.455], [8.124, 2.292, 15.344], [8.334, 5.833, 21.239], [8.444, 4.611, 16.608], [-0.415, 8.416, 20.139], [1.337, 4.579, 19.661], [7.724, 5.32, 15.073], [2.416, 9.997, 13.702], [8.81, 8.525, 11.295], [1.14, 9.454, 12.692], [6.544, 5.857, 18.199], [2.689, 4.148, 15.424], [7.895, 9.994, 9.816], [4.944, 7.203, 12.596], [4.508, 9.965, 16.795], [1.473, 0.386, 11.447], [5.834, 8.807, 16.584], [6.386, 2.939, 18.018], [3.452, 8.223, 12.77], [0.258, 10.261, 15.246]]}, "run_times": ["melt and quench of 2 cells with the learned potential PET-MAD, 64 runs (158 atoms): 1,994 to 8,509 s each on 4 vCPUs (AMD EPYC, Intel Xeon).", "r²SCAN relaxation, 126 runs (158 atoms): 89 to 1,089 s each on 16 vCPUs (AMD EPYC, Intel Xeon).", "HSE06 single point, 4 runs (158 atoms): 384 to 628 s each on 16 vCPUs (AMD EPYC, Intel Xeon)."]}